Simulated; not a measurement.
{"subject": "A step of wet etching: the Si–P bond of Si(OH)₃–PH₂, attacked in water by OH⁻, with 3 further water molecules", "context": "The cluster is a free molecule that stands for one site of phosphorus-doped silicon, with no lattice to hold it. The etchant is met in TMAH, KOH and ammonia baths. Clusters and etchants are crossed systematically, so this needn't be a workable etch, and one step's rate isn't a film's etch rate.", "cluster_smiles": "O[Si:1](O)(O)[PH2:2]", "etchant_smiles": "[OH-:3]", "numbered_atoms": "1 is the centre, 2 leaves it, and 3 or an atom like it attacks. Protons on N, O, S and halogens are free to move, so the names are of the starting forms.", "total_charge": -1, "method": {"search": "A learned potential (OrbMol-v2), with a correction for the solvent that we fitted to DFT, searched at random for the complexes, intermediates and saddles, with protons passing directly or by way of the other molecules. It kept only paths on which the named etchant breaks the named bond, though a water may bind the centre too, and which leave the cluster's other bonds whole. So an attack by another of the molecules, on another bond or on a capping group may be faster. Most of that search ran on a quicker network that we taught to copy the potential, which then refined the lowest. All structures are closed shells, so no path by way of radicals, or of the solid's own electrons and holes, was searched.", "structures_and_vibrations": "B3LYP-D4 in PySCF, in a C-PCM continuum of water with SMD's radii (but at least 2 Å for metals), then converged the lowest candidates, followed each saddle downhill to both its ends by relaxations in short steps, and gave the vibrations, by differences of its forces. Its basis is def2-SVP on H to F, and def2-TZVP on heavier atoms without the main groups' f functions, with diffuse functions on N, chalcogens and halogens. Every structure, vibration and energy here is from DFT or beyond. ", "energies": "Final energies are single points by PySCF, in the def2-TZVPD basis with density fitting, in SMD's continuum of water at 25 °C, with SMD18's radii for Br and I and at least 2 Å for each metal. Elements past Kr have def2's scalar-relativistic core potentials, and there is no other relativity, no spin–orbit coupling and no counterpoise correction. The second continuum is C-PCM, with 1.2 times the van der Waals radii (1.32 Å for H, and at least 2.4 Å for metals) and no surface tensions. The values in a vacuum are on the same structures. There most ions with two or more negative charges don't bind their last electrons, which only the basis holds in. CCSD(T) is a composite estimate of its basis limit in a vacuum, with ωB97M-V's solvation energy added: Hartree–Fock in quadruple zeta, MP2's correlation extrapolated from triple and quadruple zeta (both by PySCF), and Psi4's DLPNO-CCSD(T) less its local MP2 in triple zeta, with its normal cut-offs, but for a tight one on pairs and looser ones on triples. The bases are jun-cc-pV(n+d)Z for H, B to F and Al to Cl, cc-pwCVnZ for the d block, and aug-cc-pwCVnZ less its highest diffuse shell for the heavier p block, with core potentials from Cu on. The d block's outer cores and the heavier p block's d shells are correlated, and other cores are frozen. On 14 small reactions of ours, the local approximation was 0.014 eV (0.6% of their mean size) from canonical CCSD(T) on average, and at most 0.04 eV (3%), and bound every complex a little too weakly.", "charges_and_bond_orders": "Charges, Wiberg's bond orders (both in intrinsic atomic orbitals) and frontier levels are ωB97M-V's in SMD. Atoms are numbered by their lines in that point's own structure, and angles are in degrees.", "free_energies": "A free energy adds to each method's energy the zero-point and thermal terms of a rigid rotor and harmonic oscillator, with Grimme's free-rotor entropy for soft modes, at 1 mol/L. Each state is the lowest arrangement that was found for it, with no symmetry number or entropy of conformers, so values are for one bond. Changes of conformer and of hydrogen bonds, the moves of protons away from an intermediate's centre or within the reactants' and products' complexes, and a metal's uptake of water are all taken to be fast.", "barriers_and_rates": "The barrier is the largest rise in free energy along the path, from the separate reactants, their complex, or any intermediate that is reached before that rise's top. B3LYP-D4, with estimated thermal terms, judges which minima off the path are so reached. But where such a minimum seemed deep enough to raise the barrier, and its way in lay within about 30 kJ/mol of that top, ωB97M-V at 25 °C settles it for all methods. Every method's barrier is along the path that is lowest by ωB97M-V, which needn't be its own lowest. Rates are Eyring's, with no tunnelling or recrossing. The continuum is that of pure water at 25 °C at every temperature, which is a rough stand-in for a hot or concentrated bath, and its own entropy is counted in the energy. Bringing molecules together costs a gas's entropy here, so a barrier from the separate reactants probably grows too fast with temperature, by roughly 15 kJ/mol in 100 K, and these rates give no reliable activation energy."}, "known_errors": "These calculations missed their check against measurements, in every method. On 31 measured rates of molecules in water, ωB97M-V's barriers are 13 kJ/mol (17%) off on average, which is over a hundredfold in rate. It orders 49 of 53 clearly different pairs of molecules' rates rightly, but its differences are about as far off as the measured ones are large. Against 19 etch rates of Si, Ge and their compounds, each taken as one site's barrier, it's 27 kJ/mol (30%) off, and orders only 16 of 21 clear pairs rightly, so it doesn't predict selectivities. Its 22 activation energies are 30 kJ/mol (51%) too low on average. No molecule tested an oxidation, fluoride's attack on Si, or any bond of Si or Ge but Si–O, and nothing tested HfO₂, ZrO₂, a low-k film or any III–V compound but AlN. Water's own path also runs in such a bath, so a barrier above water's doesn't mean that this etchant slows the step. In our own tests, three new searches in place of the one, with an earlier and less thorough way of following them up, moved 102 barriers by 4 kJ/mol (6%) on average, 13 of them by over 10, and by at most 26. Converging and vibrating the structures again in a triple-zeta basis on every atom moved 21 smaller cases' barriers by 1.2 kJ/mol (1.4%) on average, and by at most 4. The forces leave out the grid's response. Adding it, on a finer grid, moved 34 structures' free energies by 0.3 kJ/mol on average (0.4% of a typical barrier), and by at most 3.", "separate_reactants": {"about": "The zero of every level is the cluster alone at 1 mol/L, and the etchant together with its waters at 1 mol/L, each in the continuum.", "cluster": {"centre": "Si2", "centre's_charge": 1.67, "centre's_neighbours": [{"atoms": "Si2–P5", "group": "PH₂, which leaves", "length_ang": 2.25, "bond_order": 0.91, "charge": -0.21}, {"atoms": "Si2–O1", "group": "OH", "length_ang": 1.644, "bond_order": 0.74, "charge": -0.92, "hydrogen_bonds_accepted": 0, "angle_from_the_leaving_atom": 110}, {"atoms": "Si2–O3", "group": "OH", "length_ang": 1.647, "bond_order": 0.73, "charge": -0.92, "hydrogen_bonds_accepted": 0, "angle_from_the_leaving_atom": 109}, {"atoms": "Si2–O4", "group": "OH", "length_ang": 1.64, "bond_order": 0.75, "charge": -0.91, "hydrogen_bonds_accepted": 0, "angle_from_the_leaving_atom": 117}], "highest_filled_eV": -9.519, "lowest_empty_eV": 0.674}, "etchant_with_its_waters": {"molecules": "OH⁻ + 3 H₂O", "highest_filled_eV": -9.85}}, "mechanism": "associative: the centre takes a new group, and the bond breaks afterwards", "lowest_path_found": [{"point": "the reactants' complex", "molecules": "SiH₄PO₃⁻ + 4 H₂O", "free_energy_at_25_C_kJ_per_mol": {"ωB97M-V": -13.0, "PBE0-D3(BJ)": -16.0, "r²SCAN-D4": -19.2, "LC-ωPBE-D3(BJ)": -8.4, "CCSD(T)": -15.0, "ωB97M-V in C-PCM": -19.7}, "energy_without_thermal_terms_by_ωB97M-V_kJ_per_mol": -88.3, "centre": "Si2", "centre's_charge": 1.63, "centre's_neighbours": [{"atoms": "Si2–P5", "group": "PH₂, which leaves", "length_ang": 2.28, "bond_order": 0.81, "charge": -0.29}, {"atoms": "Si2–O1", "group": "OH", "length_ang": 1.658, "bond_order": 0.72, "charge": -0.95, "hydrogen_bonds_accepted": 0, "angle_from_the_leaving_atom": 111}, {"atoms": "Si2–O3", "group": "O", "length_ang": 1.594, "bond_order": 0.94, "charge": -1.09, "hydrogen_bonds_accepted": 2, "angle_from_the_leaving_atom": 108}, {"atoms": "Si2–O4", "group": "OH", "length_ang": 1.658, "bond_order": 0.72, "charge": -0.95, "hydrogen_bonds_accepted": 0, "angle_from_the_leaving_atom": 107}]}, {"point": "saddle 1", "what": "Between the two ends of its descents, Si2–O6 forms and H10 moves from O6 to O1.", "unstable_mode_per_cm": "184i", "that_mode_mostly_changes": ["Si2–O6"], "free_energy_at_25_C_kJ_per_mol": {"ωB97M-V": 39.2, "PBE0-D3(BJ)": 43.4, "r²SCAN-D4": 36.2, "LC-ωPBE-D3(BJ)": 45.9, "CCSD(T)": 42.2, "ωB97M-V in C-PCM": 33.5}, "energy_without_thermal_terms_by_ωB97M-V_kJ_per_mol": -39.3, "centre": "Si2", "centre's_charge": 1.61, "centre's_neighbours": [{"atoms": "Si2–P5", "group": "PH₂, which leaves", "length_ang": 2.261, "bond_order": 0.88, "charge": -0.22}, {"atoms": "Si2–O1", "group": "OH", "length_ang": 1.661, "bond_order": 0.72, "charge": -0.92, "hydrogen_bonds_accepted": 0, "angle_from_the_leaving_atom": 118}, {"atoms": "Si2–O3", "group": "OH", "length_ang": 1.661, "bond_order": 0.72, "charge": -0.91, "hydrogen_bonds_accepted": 1, "angle_from_the_leaving_atom": 117}, {"atoms": "Si2–O4", "group": "OH", "length_ang": 1.689, "bond_order": 0.66, "charge": -0.94, "hydrogen_bonds_accepted": 0, "angle_from_the_leaving_atom": 103}, {"atoms": "Si2–O6", "group": "OH", "length_ang": 2.378, "bond_order": 0.21, "charge": -0.91, "hydrogen_bonds_accepted": 2, "angle_from_the_leaving_atom": 80}]}, {"point": "intermediate 1", "what": "an adduct", "molecules": "SiH₆PO₄⁻ + 3 H₂O", "free_energy_at_25_C_kJ_per_mol": {"ωB97M-V": 9.0, "PBE0-D3(BJ)": 16.3, "r²SCAN-D4": 11.1, "LC-ωPBE-D3(BJ)": 16.2, "CCSD(T)": 9.1, "ωB97M-V in C-PCM": 6.3}, "energy_without_thermal_terms_by_ωB97M-V_kJ_per_mol": -76.8, "centre": "Si2", "centre's_charge": 1.61, "centre's_neighbours": [{"atoms": "Si2–P5", "group": "PH₂, which leaves", "length_ang": 2.296, "bond_order": 0.83, "charge": -0.26}, {"atoms": "Si2–O1", "group": "OH", "length_ang": 1.71, "bond_order": 0.65, "charge": -0.89, "hydrogen_bonds_accepted": 1, "angle_from_the_leaving_atom": 122}, {"atoms": "Si2–O3", "group": "OH", "length_ang": 1.764, "bond_order": 0.58, "charge": -0.97, "hydrogen_bonds_accepted": 0, "angle_from_the_leaving_atom": 88}, {"atoms": "Si2–O4", "group": "OH", "length_ang": 1.707, "bond_order": 0.65, "charge": -0.89, "hydrogen_bonds_accepted": 1, "angle_from_the_leaving_atom": 121}, {"atoms": "Si2–O6", "group": "OH", "length_ang": 1.79, "bond_order": 0.53, "charge": -0.91, "hydrogen_bonds_accepted": 1, "angle_from_the_leaving_atom": 91}]}, {"point": "saddle 2", "what": "Between the two ends of its descents, Si2–P5 breaks.", "unstable_mode_per_cm": "127i", "that_mode_mostly_changes": ["Si2–P5"], "free_energy_at_25_C_kJ_per_mol": {"ωB97M-V": 5.2, "PBE0-D3(BJ)": 12.0, "r²SCAN-D4": 9.0, "LC-ωPBE-D3(BJ)": 20.1, "CCSD(T)": 4.4, "ωB97M-V in C-PCM": -1.8}, "energy_without_thermal_terms_by_ωB97M-V_kJ_per_mol": -74.3, "note": "By ωB97M-V, with the thermal terms, it lies under a neighbouring minimum, and so is no barrier from that side.", "centre": "Si2", "centre's_charge": 1.79, "centre's_neighbours": [{"atoms": "Si2–P5", "group": "PH₂, which leaves", "length_ang": 2.834, "bond_order": 0.39, "charge": -0.57}, {"atoms": "Si2–O1", "group": "OH", "length_ang": 1.674, "bond_order": 0.69, "charge": -0.89, "hydrogen_bonds_accepted": 1, "angle_from_the_leaving_atom": 85}, {"atoms": "Si2–O3", "group": "OH", "length_ang": 1.671, "bond_order": 0.69, "charge": -0.88, "hydrogen_bonds_accepted": 1, "angle_from_the_leaving_atom": 83}, {"atoms": "Si2–O4", "group": "OH", "length_ang": 1.699, "bond_order": 0.62, "charge": -0.9, "hydrogen_bonds_accepted": 1, "angle_from_the_leaving_atom": 176}, {"atoms": "Si2–O6", "group": "OH", "length_ang": 1.664, "bond_order": 0.73, "charge": -0.91, "hydrogen_bonds_accepted": 0, "angle_from_the_leaving_atom": 86}]}, {"point": "intermediate 2", "what": "an intermediate with the bond broken and a new group on the centre", "molecules": "SiH₄O₄ + H₂P⁻ + 3 H₂O", "free_energy_at_25_C_kJ_per_mol": {"ωB97M-V": -38.9, "PBE0-D3(BJ)": -37.6, "r²SCAN-D4": -41.6, "LC-ωPBE-D3(BJ)": -26.7, "CCSD(T)": -39.7, "ωB97M-V in C-PCM": -49.5}, "energy_without_thermal_terms_by_ωB97M-V_kJ_per_mol": -107.3, "centre": "Si2", "centre's_charge": 1.93, "centre's_neighbours": [{"atoms": "Si2–P5", "group": "PH₂, which leaves", "length_ang": 4.01, "bond_order": 0, "charge": -0.63}, {"atoms": "Si2–O1", "group": "OH", "length_ang": 1.644, "bond_order": 0.73, "charge": -0.92, "hydrogen_bonds_accepted": 0, "angle_from_the_leaving_atom": 159}, {"atoms": "Si2–O3", "group": "OH", "length_ang": 1.627, "bond_order": 0.77, "charge": -0.95, "hydrogen_bonds_accepted": 0, "angle_from_the_leaving_atom": 89}, {"atoms": "Si2–O4", "group": "OH", "length_ang": 1.634, "bond_order": 0.76, "charge": -0.95, "hydrogen_bonds_accepted": 0, "angle_from_the_leaving_atom": 77}, {"atoms": "Si2–O9", "group": "OH", "length_ang": 1.642, "bond_order": 0.74, "charge": -0.93, "hydrogen_bonds_accepted": 0, "angle_from_the_leaving_atom": 52}]}, {"point": "saddle 3", "what": "Between the two ends of its descents, H11 moves from O3 to P5.", "unstable_mode_per_cm": "1123i", "that_mode_mostly_changes": ["O3–H11", "P5–H11"], "free_energy_at_25_C_kJ_per_mol": {"ωB97M-V": -27.9, "PBE0-D3(BJ)": -27.9, "r²SCAN-D4": -39.7, "LC-ωPBE-D3(BJ)": -15.5, "CCSD(T)": -27.5, "ωB97M-V in C-PCM": -37.7}, "energy_without_thermal_terms_by_ωB97M-V_kJ_per_mol": -86.2, "centre": "Si2", "centre's_charge": 1.92, "centre's_neighbours": [{"atoms": "Si2–P5", "group": "PH₂, which leaves", "length_ang": 3.972, "bond_order": 0, "charge": -0.5}, {"atoms": "Si2–O1", "group": "OH", "length_ang": 1.649, "bond_order": 0.73, "charge": -0.92, "hydrogen_bonds_accepted": 0, "angle_from_the_leaving_atom": 68}, {"atoms": "Si2–O3", "group": "OH", "length_ang": 1.613, "bond_order": 0.83, "charge": -0.98, "hydrogen_bonds_accepted": 1, "angle_from_the_leaving_atom": 42}, {"atoms": "Si2–O4", "group": "OH", "length_ang": 1.633, "bond_order": 0.76, "charge": -0.95, "hydrogen_bonds_accepted": 0, "angle_from_the_leaving_atom": 127}, {"atoms": "Si2–O7", "group": "OH", "length_ang": 1.663, "bond_order": 0.69, "charge": -0.9, "hydrogen_bonds_accepted": 1, "angle_from_the_leaving_atom": 128}], "other_changing_bonds": [{"atoms": "O3–H11", "length_ang": 1.199, "bond_order": 0.43}, {"atoms": "P5–H11", "length_ang": 1.784, "bond_order": 0.49}]}, {"point": "the products' complex", "molecules": "SiH₃O₄⁻ + H₃P + 3 H₂O", "free_energy_at_25_C_kJ_per_mol": {"ωB97M-V": -93.2, "PBE0-D3(BJ)": -80.1, "r²SCAN-D4": -90.2, "LC-ωPBE-D3(BJ)": -82.9, "CCSD(T)": -92.9, "ωB97M-V in C-PCM": -92.3}, "energy_without_thermal_terms_by_ωB97M-V_kJ_per_mol": -155.1, "centre": "Si2", "centre's_charge": 1.87, "centre's_neighbours": [{"atoms": "Si2–P5", "group": "PH₃, which leaves", "length_ang": 4.057, "bond_order": 0, "charge": 0.05}, {"atoms": "Si2–O1", "group": "OH", "length_ang": 1.652, "bond_order": 0.72, "charge": -0.96, "hydrogen_bonds_accepted": 0}, {"atoms": "Si2–O3", "group": "OH", "length_ang": 1.67, "bond_order": 0.69, "charge": -0.94, "hydrogen_bonds_accepted": 0}, {"atoms": "Si2–O4", "group": "OH", "length_ang": 1.662, "bond_order": 0.69, "charge": -0.93, "hydrogen_bonds_accepted": 0}, {"atoms": "Si2–O6", "group": "O", "length_ang": 1.587, "bond_order": 0.96, "charge": -1.09, "hydrogen_bonds_accepted": 2}]}], "barrier": {"at_25_C_kJ_per_mol": {"ωB97M-V": 52.2, "PBE0-D3(BJ)": 59.4, "r²SCAN-D4": 55.4, "LC-ωPBE-D3(BJ)": 54.4, "CCSD(T)": 57.3, "ωB97M-V in C-PCM": 53.2}, "range_over_the_methods_kJ_per_mol": 7.2, "that_range_as_percent_of_ωB97M-V's_barrier": 14, "by_ωB97M-V_it_runs": "from the reactants' complex to saddle 1", "its_parts_by_ωB97M-V_kJ_per_mol": {"energy_in_a_vacuum": 42.0, "the_continuum": 7.0, "zero_point_energy": -1.6, "thermal_enthalpy": -2.6, "minus_T_times_entropy": 7.4}, "the_same_rise_by_the_structures'_B3LYP-D4_kJ_per_mol": 67.2}, "rates": [{"celsius": 25, "barrier_by_ωB97M-V_kJ_per_mol": 52.2, "log10_of_the_rate_per_second_with_1_mol_per_L_of_etchant": {"ωB97M-V": 3.6, "PBE0-D3(BJ)": 2.4, "r²SCAN-D4": 3.1, "LC-ωPBE-D3(BJ)": 3.3, "CCSD(T)": 2.8, "ωB97M-V in C-PCM": 3.5}, "log10_of_the_dilute_rate_constant_from_the_separate_reactants_by_ωB97M-V_L_per_mol_s": 5.9}, {"celsius": 80, "barrier_by_ωB97M-V_kJ_per_mol": 53.4, "log10_of_the_rate_per_second_with_1_mol_per_L_of_etchant": {"ωB97M-V": 5.0, "PBE0-D3(BJ)": 3.9, "r²SCAN-D4": 4.5, "LC-ωPBE-D3(BJ)": 4.3, "CCSD(T)": 4.2, "ωB97M-V in C-PCM": 4.8}}], "net_reaction": {"about": "That bond's reaction with the neutral reagent, between separate molecules in the continuum with no explicit water, each at 1 mol/L but for water, which is pure. Against eight measured equilibria, ωB97M-V's net reactions are 28 kJ/mol (109%) too favourable for the four in which HF replaces a borate's OH, and 6 (47%) off on average for the rest.", "smiles": "O + O[Si](O)(O)P >> O[Si](O)(O)O + P", "free_energy_at_25_C_kJ_per_mol": {"ωB97M-V": -97.9, "PBE0-D3(BJ)": -83.3, "r²SCAN-D4": -94.1, "LC-ωPBE-D3(BJ)": -88.5, "CCSD(T)": -95.8, "ωB97M-V in C-PCM": -103.4}, "energy_without_thermal_terms_by_ωB97M-V_kJ_per_mol": -84.2}, "starts_in_the_search": 8794, "series": ["Si(OH)₃ bound to a dopant, in which what changes is the group that leaves", "Si(OH)₃–PH₂ with each etchant"], "structures_ang": {"the separate cluster": ["O 1.069 0.463 -1.525", "Si 0.269 0.329 -0.095", "O -0.552 1.698 0.315", "O 1.518 0.201 0.961", "P -1.183 -1.387 -0.182", "H 0.553 0.509 -2.344", "H -1.423 1.864 -0.079", "H 1.319 0.126 1.906", "H -0.172 -2.386 -0.179", "H -1.397 -1.416 1.223"], "the reactants' complex": ["O -1.593 0.511 -1.487", "Si -0.245 0.677 -0.537", "O -0.190 -0.311 0.713", "O -0.310 2.288 -0.154", "P 1.664 0.368 -1.746", "O 1.542 2.934 1.776", "O 1.253 0.413 2.763", "O -0.974 -2.771 0.348", "O -2.083 -2.138 -2.056", "H -1.796 -0.415 -1.766", "H 0.672 0.100 1.992", "H 0.363 2.593 0.503", "H 1.229 0.987 -2.950", "H 1.347 -0.952 -2.171", "H 2.438 3.015 1.417", "H 0.676 0.403 3.540", "H 1.518 2.043 2.214", "H -1.644 -2.968 1.020", "H -0.671 -1.822 0.537", "H -1.699 -2.479 -1.205", "H -1.498 -2.477 -2.750"], "saddle 1": ["O 0.894 1.918 0.147", "Si -0.613 1.330 -0.232", "O -0.687 0.065 -1.306", "O -1.004 2.621 -1.248", "P -2.210 1.439 1.364", "O 0.181 -0.352 1.250", "O -1.022 -2.296 0.105", "O 2.525 -1.301 0.590", "O 1.953 -0.764 -2.095", "H 1.323 1.297 0.758", "H -0.836 -0.832 -0.924", "H -1.863 2.553 -1.686", "H -3.237 2.000 0.556", "H -2.670 0.104 1.242", "H 0.022 -0.183 2.189", "H -0.355 -2.959 -0.129", "H -0.535 -1.621 0.698", "H 1.643 -0.920 0.918", "H 3.205 -0.711 0.947", "H 1.045 -0.423 -1.968", "H 2.242 -0.967 -1.175"], "intermediate 1": ["O 0.984 -0.828 0.816", "Si -0.682 -0.870 0.427", "O -0.576 -2.469 -0.310", "O -1.149 -0.214 -1.079", "P -2.236 -1.726 1.884", "O -0.892 0.761 1.133", "O 1.074 -0.006 -2.812", "O 0.286 2.918 0.029", "O 2.374 1.151 -0.568", "H 1.413 -1.672 0.609", "H -0.260 -2.448 -1.226", "H -1.358 0.730 -1.034", "H -1.831 -1.067 3.075", "H -1.615 -2.962 2.197", "H -0.692 0.797 2.079", "H 0.240 -0.149 -2.315", "H 1.648 0.421 -2.138", "H -0.251 3.170 -0.737", "H -0.190 2.141 0.435", "H 1.972 0.431 -0.027", "H 1.739 1.892 -0.438"], "saddle 2": ["O -0.529 -0.087 1.518", "Si -1.058 0.396 0.004", "O -0.466 -0.396 -1.343", "O 0.027 1.692 -0.176", "P -2.789 -1.843 0.148", "O -2.450 1.303 -0.086", "O 2.141 -1.094 1.486", "O 2.559 1.857 -1.170", "O 2.307 -0.917 -1.338", "H -1.073 -0.799 1.891", "H -0.945 -1.220 -1.522", "H -0.090 2.408 0.464", "H -4.019 -1.179 0.436", "H -2.573 -2.226 1.506", "H -3.253 0.784 0.072", "H 2.286 -1.095 0.514", "H 1.236 -0.731 1.577", "H 1.646 1.825 -0.788", "H 3.127 2.139 -0.437", "H 1.331 -0.843 -1.410", "H 2.586 0.027 -1.346"], "intermediate 2": ["O 3.146 1.305 -0.448", "Si 1.517 1.092 -0.456", "O 0.962 2.552 -0.914", "O 1.013 -0.029 -1.532", "P -2.156 0.180 0.871", "O 1.036 -2.586 -0.716", "O -1.714 2.847 -0.938", "O -0.323 -2.461 1.645", "O 1.083 0.648 1.064", "H 3.701 0.551 -0.199", "H -0.024 2.681 -0.965", "H 1.031 -0.983 -1.245", "H -2.824 -0.772 0.048", "H -3.136 0.158 1.903", "H 0.563 -2.596 0.156", "H -2.110 2.687 -1.809", "H -1.994 2.061 -0.384", "H -0.888 -1.648 1.502", "H -0.961 -3.182 1.767", "H 1.939 -2.876 -0.516", "H 0.139 0.372 1.167"], "saddle 3": ["O -2.540 0.765 -0.538", "Si -0.958 0.301 -0.527", "O -0.366 0.371 0.972", "O -0.192 1.245 -1.619", "P -2.215 1.389 3.080", "O 1.932 -0.911 1.554", "O -0.843 -1.235 -1.154", "O 1.957 -1.899 -1.042", "O 2.343 0.521 -2.263", "H -2.885 1.089 0.313", "H -1.096 0.779 1.831", "H 2.316 -0.395 -1.884", "H -3.180 0.344 2.979", "H -2.956 2.276 2.241", "H 1.095 -0.396 1.389", "H -1.280 -1.943 -0.657", "H 2.467 0.398 -3.216", "H 2.063 -1.616 -0.102", "H 0.988 -1.853 -1.177", "H 0.736 1.012 -1.884", "H 2.614 -0.239 1.703"], "the products' complex": ["O 0.891 0.666 2.255", "Si 0.601 -0.823 1.601", "O -1.016 -1.207 1.768", "O 1.355 -1.803 2.711", "P -2.277 0.443 -0.963", "O 1.090 -0.976 0.099", "O 1.394 1.045 -1.494", "O -0.032 -2.703 -1.540", "O 0.652 2.750 0.476", "H 0.784 1.439 1.649", "H -1.576 -0.860 1.048", "H -1.692 0.013 -2.181", "H -1.793 1.773 -1.045", "H -3.552 0.729 -1.517", "H 1.267 -2.757 2.570", "H 2.336 1.110 -1.705", "H 1.307 0.238 -0.881", "H 0.378 -2.043 -0.900", "H -0.758 -2.218 -1.958", "H -0.280 2.968 0.323", "H 0.922 2.216 -0.318"]}, "run_times": ["search by a learned potential (OrbMol-v2) plus a model of solvation, 2 runs (11 to 21 atoms): 298 to 1,028 s each on 16 vCPUs (AMD EPYC, Intel Xeon).", "convergence of saddles, with the descents to their ends, by B3LYP-D4 in C-PCM water, in PySCF, 3 runs (21 atoms): 388 to 547 s each on 8 vCPUs (AMD EPYC).", "relaxation of the lowest candidates by B3LYP-D4 in C-PCM water, in PySCF, 4 runs (21 atoms): 224 to 359 s each on 8 vCPUs (AMD EPYC, Intel Xeon).", "vibrations by B3LYP-D4 in C-PCM water, in PySCF, 7 runs (21 atoms): 285 to 501 s each on 16 vCPUs (AMD EPYC, Intel Xeon).", "search by a learned potential (OrbMol-v2) plus a model of solvation, 4 runs (3 to 10 atoms): 10 to 208 s each on 4 vCPUs (AMD EPYC).", "relaxation of the lowest candidates by B3LYP-D4 in C-PCM water, in PySCF, 5 runs (3 to 11 atoms): 14 to 115 s each on 4 vCPUs (AMD EPYC, Intel Xeon).", "vibrations by B3LYP-D4 in C-PCM water, in PySCF, 5 runs (3 to 11 atoms): 7 to 134 s each on 4 vCPUs (AMD EPYC, Intel Xeon).", "def2-TZVPD single points in PySCF, in four functionals in SMD water, and in ωB97M-V also in C-PCM and a vacuum, 12 runs (3 to 21 atoms): 18 to 660 s each on 4 vCPUs (AMD EPYC, Intel Xeon)."]}